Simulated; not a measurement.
{"formula": "MnPtAl", "space_group": "P6_3/mmc", "property": "Bader charges", "method": {"name": "r²SCAN, with Bader's analysis of the density", "program": "our DFT code", "known_error": "In our tests on over 100 crystals, our DFT code's and VASP's mean charges of an element differed by 0.01 e in the median, and by about 0.3 e at most, in perchlorates, where our DFT code's match a calculation with all the electrons."}, "notes": ["A Bader charge is not an oxidation state: in a salt it's usually smaller, and in an alloy it also counts how the atoms share the space.", "Our own script averages the atoms' charges, and gives any maximum of the density on a bond between two like atoms of a non-metal or metalloid to those atoms.", "Electrons between the atoms, as in an electride, count as an atom's unless the density has a maximum there.", "The values leave out spin–orbit coupling.", "The remaining notes are on the crystal's structure and ground state.", "r²SCAN can give a metal moments that are too large, or that the real one lacks, and can choose the wrong order.", "r²SCAN's large moments on Mn made several metals' volumes over 5% too large in our tests."], "structure": {"cell": {"a": 4.328, "c": 5.506}, "sites": [["Mn", "2a", 0, 0, 0], ["Pt", "2c", "1/3", "2/3", 0.25], ["Al", "2d", "1/3", "2/3", 0.75]], "relaxed_in": "r²SCAN", "starting_structure": "a calculated one from the Materials Project"}, "values": {"mean_charges_e": {"Mn": 0.76, "Pt": -2.67, "Al": 1.92}, "mean_basin_volumes_Å3": {"Mn": 11.5, "Pt": 27.0, "Al": 6.2}}, "ground_state": {"method": "r²SCAN", "program": "our DFT code", "energy_above_hull_meV_per_atom": 0, "magnetic_order": "ferromagnetic"}, "run_times": {"this_property": ["Our DFT code, r²SCAN single point with Bader charges (6 atoms, 1,440 k-points, spin-polarised): 33 s on 4 vCPUs (AMD EPYC)."]}}